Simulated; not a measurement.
{"formula": "ScWN3", "space_group": "R3c", "property": "point defect", "of": {"defect": "C on N's site"}, "method": {"name": "r²SCAN supercell at one k-point, searched from several starting structures in PBEsol, relaxed in VASP, given its energies by single points in our DFT code, corrected for its size, and set against HSE06's band edges", "program": "VASP 6.6.1 for the supercells' structures, with our DFT code for their energies, our DFT code for the band edges and the permittivity, and pydefect 0.10.1 for the correction", "known_error": "Twenty-four acceptors' levels were 0.26 eV from measured ones on average, and mostly too deep; formation energies were 0.5 eV off for Schottky and Frenkel pairs, nearly all in halides, and a like calculation of neutral oxygen vacancies was 0.8 eV off. All those tests but the oxygen vacancies' had VASP's energies for the supercells, and not our DFT code's. The cells weren't relaxed again in our DFT code, which would usually change the energies only slightly."}, "notes": ["Charges from +3 to −1 were calculated, in a supercell of 80 atoms whose images lie 10.6 Å apart. There, at one mean-value k-point, away from Γ, VASP relaxed 15 defect structures with PBEsol, and then, with r²SCAN, the best at each charge that the defect held. A relaxation stops, often at its first step in the second functional, once it is predicted to gain under 4 meV more in the first or 8 meV in the second, and that gain is counted. One that runs out of steps may have up to 50 meV left. The size correction (after Kumagai and Oba) uses a static permittivity of 23 to 90 by axis.", "No charge more positive than +3 was calculated, though it may reach one, so a level may be missing, and the formation energy too high. Only the nearest neighbours are listed, so longer bonds may be left out. HSE06 often makes so wide a gap too narrow, by a few tenths of an eV or, in the widest, by over 2 eV, so levels may lie further from one edge or both than is given, and one just inside the true gap may be missed. The edges' error also passes into the formation energies of charged states, and of those with a shallow or localised carrier.", "The remaining notes are on the crystal's structure and ground state.", "The gap in r²SCAN is typically 20 to 30% too narrow, by our tests.", "With spin–orbit coupling a gap in r²SCAN is usually too narrow, so it needn't be nearer the real one than the gap without."], "caution": "Some of these results are doubtful; see the notes after them.", "structure": {"cell": {"a": 5.318, "c": 14.16}, "sites": [["Sc", "6a", 0, 0, 0], ["W", "6a", 0, 0, 0.2207], ["N", "18b", 0.0545, 0.3402, 0.2782]], "relaxed_in": "r²SCAN", "starting_structure": "a calculated one from the Alexandria database"}, "values": {"host_band_gap_eV": 2.44, "stable_charges": null, "transition_levels": [{"charges": "+3/-1", "above_valence_band_eV": null, "below_conduction_band_eV": null}], "formation_energy_with_fermi_level_at_valence_band_top_eV": {"+3": null, "+2": null, "+1": null, "0": 4.04, "-1": 5.13}, "formation_energy_with_fermi_level_in_mid_gap_eV": null, "growth_for_these_energies": {"chemical_potentials_from_elements_at_0_K_eV": {"C": -0.26, "N": 0.0}, "in_equilibrium_with": ["the phases into which the crystal would decompose, in its place", "solid ScN from the Materials Project", "solid Sc₂(CN₂)₃ from the Materials Project"]}}, "ground_state": {"method": "r²SCAN", "program": "our DFT code", "energy_above_hull_meV_per_atom": 49, "magnetic_order": "none"}, "notes_on_the_results": {"notes": ["Aligned by the mean electrostatic potential, HSE06's valence-band top lies 0.42 eV below r²SCAN's, and its conduction-band bottom 0.27 eV above r²SCAN's, whose gap is 1.75 eV with the supercell's settings. These values leave out spin–orbit coupling, which narrows the ground state's gap by 0.11 eV. Unless it is said below, a deep level stays put while those edges move, so its depth changes by that edge's shift.", "The formation energies and levels are from single points in our DFT code with r²SCAN, at the same k-point, on the structures that VASP relaxed: the perfect cell's and the defect's at charges of +3, +2, +1, 0 and −1. The elements' energies are our DFT code's too, as the chemical potentials are. The structures, the spins and the orbitals that decide which states count are VASP's. So are r²SCAN's own gap and band edges above.", "At a charge of −1, it has 2 W at 1.87 to 2.13 Å and 2 Sc at 2.28 to 2.32 Å, where N had 2 W at 1.87 to 2.24 Å and 2 Sc at 2.19 to 2.27 Å. At a charge of +3, it has 1 N at 1.28 Å and 1 W at 2.23 Å, where N had 2 W at 1.87 to 2.24 Å and 2 Sc at 2.19 to 2.27 Å (of which 2 Sc are now 2.71 to 2.81 Å away and 1 W is now 2.25 Å away), and lies 0.7 Å off the site, and one N atom has moved 1.0 Å towards the defect's site.", "By these energies the crystal can't form from N₂ at 1000 K and 1 bar (−1.03 eV for N), so, of the growths that its competing phases allow, the one that needs the least of that gas is taken, whether or not it is the best. These energies put the crystal 48 meV per atom above its competing phases of other formulas, so it is taken as level with them, which narrows the chemical potentials' range or fixes them.", "With the Fermi level near enough to the valence-band top its energy is below zero, so it would form until it had pushed the Fermi level back.", "At some charges this defect may be lower with a carrier that traps itself beside it, since such a trap wasn't sought at every charge. So the values that this is likeliest to change aren't given, and the others are for the structures that were found.", "With two or more holes, this defect may have a lower structure than the search found, since the atoms around it can then bond or move in more ways than were tried. So the values that this is likeliest to change aren't given, and the others are for the structures that were found."]}, "run_times": {"this_property": ["Our DFT code, r²SCAN single point (10 atoms, 108 k-points): 9 s on 4 vCPUs (AMD EPYC).", "Our DFT code, HSE06 single point with band energies (10 atoms, 108 k-points, bands at 4 k-points): 41 s on 16 vCPUs (AMD EPYC).", "Our DFT code, r²SCAN single point with band energies (10 atoms, 196 k-points, bands at 4 k-points): 10 s on 4 vCPUs (AMD EPYC).", "Our DFT code, r²SCAN DFPT Γ-point phonons, permittivity and Born charges with their ground state (10 atoms, 5×5×5 k-mesh, further k-points of its own for the field's response): 23 s on 16 vCPUs (AMD EPYC).", "pydefect, finite-size charge corrections, 16 runs: 2 to 3 s each on 4 vCPUs, summing to 37 s.", "Our DFT code, r²SCAN single point, 6 runs (80 atoms, 1 k-point): from 31 s (charged cell) to 1.7 min (spin-polarised) on 4 vCPUs (Intel Xeon), summing to 5.3 min.", "Its runs, timed or not, include those on the perfect crystal, and any on an element, but not those behind its hull of competing phases."]}}